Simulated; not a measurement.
{"formula": "C14H14BrNO5", "space_group": "P2_1", "property": "point defect", "of": {"defect": "Br vacancy"}, "method": {"name": "r²SCAN+rVV10 supercell at one k-point, searched from several starting structures in PBEsol, corrected for its size, and set against HSE06's band edges", "program": "VASP 6.6.1, with our DFT code for the band edges and the permittivity, our DFT code for the search for higher spins, and pydefect 0.10.1 for the correction", "known_error": "Seven anion vacancies' levels were 0.6 eV from measured ones on average; formation energies were 0.5 eV off for Schottky and Frenkel pairs, nearly all in halides, and a like calculation of neutral oxygen vacancies was 0.8 eV off."}, "notes": ["Charges from +3 to −1 were calculated, in a supercell of 140 atoms whose images lie 11.1 Å apart. There, at one mean-value k-point, away from Γ, VASP relaxed nine defect structures with PBEsol, and then, with r²SCAN+rVV10, the best at each charge that the defect held. A relaxation stops, often at its first step in the second functional, once it is predicted to gain under 4 meV more in the first or 8 meV in the second, and that gain is counted. One that runs out of steps may have up to 50 meV left. The size correction (after Kumagai and Oba) uses a static permittivity of 2.8 to 3.6 by axis."], "caution": "Some of these results are doubtful; see the notes after them.", "structure": {"cell": {"a": 9.898, "b": 6.979, "c": 11.004, "beta": 116.38}, "sites": [["C", "2a", 0.0278, 0.0076, 0.2161], ["C", "2a", 0.0193, 0.5814, 0.5938], ["C", "2a", 0.0477, 0.5, 0.0549], ["C", "2a", 0.1031, 0.9866, 0.0381], ["C", "2a", 0.1238, 0.5135, 0.8762], ["C", "2a", 0.1411, 0.9925, 0.1754], ["C", "2a", 0.1611, 0.513, 0.0141], ["C", "2a", 0.1722, 0.6537, 0.6938], ["C", "2a", 0.2383, 0.5276, 0.8217], ["C", "2a", 0.2776, 0.3315, 0.7823], ["C", "2a", 0.2804, 0.6722, 0.6302], ["C", "2a", 0.326, 0.4769, 0.5997], ["C", "2a", 0.3957, 0.3448, 0.7239], ["C", "2a", 0.4278, 0.1506, 0.6805], ["H", "2a", 0.1506, 0.7959, 0.7241], ["H", "2a", 0.1904, 0.9706, 0.0053], ["H", "2a", 0.1776, 0.2586, 0.7071], ["H", "2a", 0.2286, 0.7579, 0.5379], ["H", "2a", 0.2581, 0.9839, 0.2498], ["H", "2a", 0.2276, 0.4038, 0.5221], ["H", "2a", 0.278, 0.5251, 0.0879], ["H", "2a", 0.3403, 0.596, 0.8974], ["H", "2a", 0.3243, 0.0851, 0.6056], ["H", "2a", 0.3797, 0.7506, 0.7015], ["H", "2a", 0.4086, 0.4915, 0.5594], ["H", "2a", 0.4733, 0.0349, 0.1388], ["H", "2a", 0.48, 0.054, 0.7668], ["H", "2a", 0.5063, 0.1707, 0.6364], ["O", "2a", 0.0289, 0.0838, 0.5281], ["O", "2a", 0.0733, 0.0118, 0.3549], ["O", "2a", 0.3116, 0.0267, 0.8759], ["O", "2a", 0.4143, 0.2624, 0.0141], ["O", "2a", 0.4641, 0.913, 0.177], ["N", "2a", 0.3374, 0.1973, 0.8999], ["Br", "2a", 0.0993, 0.5059, 0.2432]], "relaxed_in": "r²SCAN+rVV10", "starting_structure": "a measured one from the Crystallography Open Database"}, "values": {"host_band_gap_eV": 2.93, "stable_charges": null, "transition_levels": null, "formation_energy_with_fermi_level_at_valence_band_top_eV": {"0": 1.38}, "formation_energy_with_fermi_level_in_mid_gap_eV": 1.38, "growth_for_these_energies": {"chemical_potentials_from_elements_at_0_K_eV": {"Br": -1.08}, "in_equilibrium_with": ["the phases into which the crystal would decompose, in its place", "Br₂ gas at 1000 K and 1 bar", "N₂ gas at 1000 K and 1 bar", "solid NH₄Br from the Materials Project"]}, "unpaired_electrons": {"0": 1}}, "ground_state": {"method": "r²SCAN+rVV10", "program": "our DFT code", "energy_above_hull_meV_per_atom": 320, "magnetic_order": "none"}, "notes_on_the_results": {"notes": ["Aligned by the mean electrostatic potential, HSE06's valence-band top lies 0.37 eV below r²SCAN+rVV10's, and its conduction-band bottom 0.57 eV above r²SCAN+rVV10's, whose gap is 1.98 eV with the supercell's settings. Unless it is said below, a deep level stays put while those edges move, so its depth changes by that edge's shift.", "The defect came out neutral at every Fermi level, but that isn't settled, and it may well have a level in the gap. It isn't known whether the defect can turn negative.", "At a charge of 0, with one unpaired electron and 71% of the atoms' spin on one C, its nearest C (at first 1.90 Å away) moves about 0.05 Å inwards.", "By these energies the crystal can't form from Br₂, H₂, N₂ and O₂ at 1000 K and 1 bar (−1.08 eV for Br, −0.71 eV for H, −1.03 eV for N and −1.10 eV for O), so, of the growths that its competing phases allow, the one that needs the least of those gases is taken, whether or not it is the best. These energies put the crystal 320 meV per atom above its competing phases of other formulas, so it is taken as level with them, which narrows the chemical potentials' range or fixes them.", "Where a closed shell's last filled and first empty orbitals lay close in energy and were at least partly localised, our DFT code relaxed it in r²SCAN+rVV10 both without spin and as a triplet. For the charge of +1, where they lay 0.11 eV apart, the triplet puts a hole into the valence band, and so isn't counted as a state of the defect; its total energy is 0.40 eV lower than the closed shell's. With the true, wider gap the defect might hold such a triplet, so the spin at +1 is unsure in r²SCAN+rVV10. For the charge of −1, where they lay 0.04 eV apart, the triplet puts an electron into the conduction band, and so isn't counted as a state of the defect; its total energy is 0.29 eV lower than the closed shell's. With the true, wider gap the defect might hold such a triplet, so the spin at −1 is unsure in r²SCAN+rVV10. No state with opposed spins and no net moment was sought.", "For the charge of +1 and −1 the higher spin is passed over only for how its spread carriers are counted. With the true, wider gap the defect might hold them otherwise than in r²SCAN+rVV10, and that spin might then be the lower. So the energy at a charge of +1 or −1 turns on that, and isn't settled. That leaves the list of stable charges unsettled.", "These numbers aren't settled, and are only for information. The only charge that came out stable is 0. With the Fermi level at the valence-band top, the formation energy came out at 2.06 eV at a charge of +1 and 4.56 eV at −1.", "No growth is in equilibrium with so unstable a crystal. Its own atoms' chemical potentials are on average 0.32 eV higher than those that are used, and one element's may be many times that, which would shift the formation energies, but not the levels.", "In our runs such a defect very seldom keeps an odd electron at every Fermi level, so another stable charge and its level may well have been missed. HSE06 often makes so wide a gap too narrow, by a few tenths of an eV or, in the widest, by over 2 eV, so levels may lie further from one edge or both than is given, and one just inside the true gap may be missed. The edges' error also passes into the formation energies of charged states, and of those with a shallow or localised carrier.", "The remaining notes are on the crystal's structure and ground state.", "In our tests on crystals of molecules, so narrow a gap in r²SCAN+rVV10 was typically 25 to 40% narrower than HSE06's, which may itself be too narrow."]}, "run_times": {"this_property": ["Our DFT code, r²SCAN single point, 2 runs (70 atoms): 9 s (18 k-points) and 46 s (60 k-points) on 16 vCPUs.", "Our DFT code, r²SCAN single point with band energies, 3 runs (70 atoms): from 22 s (45 k-points, bands at 4 k-points) to 40 s (18 k-points, bands at 23 k-points) on 16 vCPUs, summing to 92 s.", "Our DFT code, HSE06 single point with band energies (70 atoms, 18 k-points, bands at 2 k-points): 4.7 min on 32 vCPUs (Intel Xeon).", "Our DFT code, r²SCAN DFPT Γ-point phonons, permittivity and Born charges with their ground state (70 atoms, 24 k-points, further k-points of its own for the field's response): 4.3 min on 16 vCPUs (AMD EPYC).", "pydefect, finite-size charge corrections, 10 runs: 2 to 3 s each on 4 vCPUs, summing to 24 s.", "Our DFT code, r²SCAN+rVV10 relaxation of a supercell's atoms, to compare its spins, 4 runs (139 atoms, 1 k-point): from 3.9 min (4 steps) to 14 min (spin-polarised, 9 steps) on 4 vCPUs (Intel Xeon), summing to 29 min.", "Its runs, timed or not, include those on the perfect crystal, and any on an element, but not those behind its hull of competing phases."]}}